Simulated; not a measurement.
{"formula": "RbCoNpS3", "space_group": "P2_1/m", "property": "relaxed structure and formation energy", "method": {"name": "r²SCAN+rVV10", "program": "dft", "known_error": "On compounds of Pa to Cm in our tests, with or without rVV10, it missed over 50 measured formation enthalpies by 0.07 to 0.08 eV per atom and 147 volumes by 2.2% on average."}, "notes": ["A learned potential took the relaxation's first steps, and DFT finished it. No distortion of lower symmetry was looked for, except any that an order of spins or orbitals brings, so the crystal may be unstable against one.", "The values with spin–orbit coupling rest on a further run, with no atom moved and the spins started along c. All the others leave it out. With Pa to Cm we haven't tested the coupling's effect on the formation energy against measurement, and it can differ much between functionals and between programs.", "The hull is built from a list of measured and predicted phases of these elements, in the same method. Most of those were relaxed by a learned potential and then loosely by DFT, which in a few left the potential's cell as it was.", "In our tests the cohesive energies of 22 transition metals missed by 0.4 eV per atom on average, and a compound carries its elements' errors in proportion.", "In our tests the cohesive energies of Th to Cm missed by up to 1 eV per atom.", "A label such as S1 counts that element's sites, in the structure's order.", "Our list of phases has no other structure of this formula, so none was compared.", "A partly filled 5f shell has several states in r²SCAN, and a calculation can end in one that is up to 0.1 eV per atom above the lowest, with another gap and another ranking of the magnetic orders.", "The moments on neptunium are the spins alone, without the orbital moment, which opposes the spin and is usually as large or larger. The real moments on neptunium, and their order, may be quite different, or they may vanish.", "Neptunium has no stable isotope, so this crystal is radioactive.", "r²SCAN+rVV10 can choose the wrong magnetic order, or give one to a crystal that really has none."], "caution": "Some of these results are doubtful; see the notes after them.", "structure": {"cell": {"a": 9.014, "b": 3.956, "c": 9.221, "beta": 109}, "sites": [["Rb", "2e", 0.2057, 0.25, 0.2414], ["Co", "2e", 0.0765, 0.25, 0.5992], ["Np", "2e", 0.6789, 0.25, 0.1588], ["S", "2e", 0.1205, 0.25, 0.8581], ["S", "2e", 0.5365, 0.25, 0.8448], ["S", "2e", 0.8142, 0.25, 0.4653]], "relaxed_in": "r²SCAN+rVV10", "before_relaxation": {"source": "a calculated one from the Alexandria database", "space_group": "P2_1/m", "cell": {"a": 9.101, "b": 3.887, "c": 9.286, "beta": 110.68}, "sites": [["Rb", "2e", 0.2023, 0.25, 0.2395], ["Co", "2e", 0.0812, 0.25, 0.5916], ["Np", "2e", 0.677, 0.25, 0.1595], ["S", "2e", 0.1257, 0.25, 0.85], ["S", "2e", 0.5355, 0.25, 0.8464], ["S", "2e", 0.8263, 0.25, 0.4655]]}}, "values": {"formation_energy_eV_per_atom": -1.428, "energy_above_hull_meV_per_atom": 18, "cohesive_energy_eV_per_atom": 4.76, "band_gap_eV": 0.27, "gap_is_direct": true, "least_direct_gap_eV": 0.27, "density_g_per_cm3": 5.1, "volume_Å3_per_atom": 25.91, "magnetic_order": "antiferromagnetic", "kind_of_order_is_decided_in_this_method": true, "net_moment_μB_per_formula_unit": 0.0, "formation_energy_with_spin_orbit_eV_per_atom": -1.417, "band_gap_with_spin_orbit_eV": 0.28, "dimensions_of_bonding": 3, "is_polar": false, "nearest_neighbours_Å": {"Co–S": 2.28, "Np–S": 2.69, "Rb–S": 3.34}, "neighbours": {"Rb": "7 S at 3.34 to 3.41 Å", "Co": "4 S (1 at 2.28, 1 at 2.29 and 2 at 2.37 Å), 2 Co at 2.74 Å and 2 Np at 3.25 Å [CoS₄ tetrahedron]", "Np": "6 S (1 at 2.69, 2 at 2.72 and 3 at 2.76 Å) and 2 Co at 3.25 Å [NpS₆ octahedron, angles 84 to 95°]", "S1": "1 Co at 2.29 Å, 2 Np at 2.72 Å and 3 Rb (1 at 3.36 and 2 at 3.41 Å)", "S2": "3 Np at 2.76 Å and 2 Rb at 3.34 Å", "S3": "3 Co (1 at 2.28 and 2 at 2.37 Å), 1 Np at 2.69 Å and 2 Rb at 3.40 Å"}, "shortest_distances_of_other_pairs_Å": {"Rb–Co": 3.84, "Rb–Rb": 3.96, "Np–Np": 3.96}, "lowest_mixture_of_other_formulas": [{"formula": "RbNpS2", "space_group": "R-3m", "share_of_atoms": 0.667, "formation_energy_eV_per_atom": -1.922, "structure_is_from": "Alexandria"}, {"formula": "CoS", "space_group": "F-43m", "share_of_atoms": 0.333, "formation_energy_eV_per_atom": -0.494, "structure_is_from": "our own calculations"}], "energy_above_that_mixture_meV_per_atom": 18}, "notes_on_the_results": {"notes": ["Through its 4 S, Co shares edges with 2 Co and 2 Np, and corners with 2 Co (Co–S–Co 113°) and 1 Np. Through its 6 S, Np shares edges with 2 Co and 4 Np, and a corner with 1 Co. That count leaves out Rb.", "The formation energy is relative to bcc Rb, ferromagnetic fcc Co (lower in r²SCAN+rVV10 than its usual form), α-Np and orthorhombic S₈.", "In its magnetic order, a distortion shifts atoms by up to 0.02 Å, which is averaged out in the structure that is given.", "Its gap is called direct or indirect in the zone of the magnetic cell, which is twice as large as the crystal's primitive cell and folds its bands. r²SCAN puts the filled 5f levels of neptunium too high and the empty ones too low, so the real gap may be much wider than r²SCAN's.", "Spin–orbit coupling changes the gap by at most a third, and on average narrows the direct gaps by under a third of the least one, so the bands are taken not to be inverted by it."]}, "run_times": {"relaxation_and_ground_state": ["The learned potential PET-OMat, first guess at the structure, which DFT may not use (12 atoms): 10 s on 4 vCPUs (Intel Xeon).", "r²SCAN+rVV10 single point (12 atoms, 36 k-points, spin-polarised): 2.3 min on 4 vCPUs (Intel Xeon).", "r²SCAN+rVV10 single point, 39 runs (spin-polarised): from 45 s (12 atoms, 120 k-points, light settings) to 16 min (24 atoms, 200 k-points) on 16 vCPUs, summing to 2.8 h.", "r²SCAN+rVV10 relaxation, 7 runs (spin-polarised): from 4.3 min (12 atoms, 300 k-points, 6 steps) to 29 min (24 atoms, 72 k-points, 9 steps) on 16 vCPUs, summing to 94 min.", "r²SCAN+rVV10 single point with band energies, 3 runs (24 atoms, spin-polarised): from 3.3 min (24 k-points, bands at 12 k-points) to 12 min (200 k-points, bands at 7 k-points) on 16 vCPUs (Intel Xeon), summing to 26 min.", "r²SCAN+rVV10+SOC single point with band energies, 2 runs (24 atoms, 24 k-points): 15 min (bands at 12 k-points) and 1.9 h (with a search for the band edges over many further k-points) on 16 vCPUs.", "Together these used 112 vCPU-hours."]}}